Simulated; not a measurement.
{"material": "amorphous SiO₂/largely crystalline HfO₂ with an oxide layer of 75% Ti and 25% C", "family": "dipole layers between amorphous silica and largely crystalline hafnia", "design": {"dopant": "Ti", "codopant": "C", "share": 25}, "added_cations_1e14_per_cm2": {"C": 1.81, "Ti": 5.44}, "method": "Learned potentials made this structure. NEP89 quenched the two films, and PET-MAD relaxed them, and then, with every mass set to 25 u, melted the middle of the stack at 5000 K, held it at 3200 K for 4.5 ps, cooled it to 1400 K in 9 ps and then to 100 K, and relaxed it. r²SCAN at 500 eV (PAW, Γ point, dipole correction) then relaxed it for up to 12 steps, towards 0.12 eV/Å. Atoms tagged 0 stayed where the potentials put them, and those tagged 2 moved as one body. The undoped stacks' and crystalline oxides' values were calculated beforehand in the DFT code, with the same PAW files. A threshold shift is the vacuum step of a blank, which is the same stack with a layer of HfO₂, less this stack's. In trials with C alone, no chain of bonds joined the silica to the hafnia in 12 of 16 cells. The shift of such a cell is that of two separate faces with the oxide between them, and not of a bonded gate stack. About half of the carbon was free CO₂.", "check_against_measurements": "This method missed its check: for six elements, differences between mean shifts were 0.32 V off, where 0.25 was allowed and predicting no change gives 0.44. That supports a large change's direction, and not its size. The other quantities are unchecked. No measured shift was compared for C. Measured with Ti alone, in other stacks: about +0.25 V for 1 nm of its oxide (Maeng et al., Applied Physics Letters 96, 082905, 2010).", "limits": "There is no silicon channel, gate metal or fixed charge, and the layer was put at the interface by hand. The potentials have no explicit long-range electrostatics. PET-MAD's energies favour large dipoles more than r²SCAN's do, so it probably exaggerates differences between layers. The slab's free faces can set its gap. The melt's height is fixed by an assumed volume for each oxide, which the added thickness mostly repeats.", "note": "This is one small glass. Its step scatters from glass to glass by 0.6 to 1.2 V, depending on the layer, so only the mean of many is a prediction. A state's shares are as the DFT code divides it among the atoms, and another division would give other shares.", "zero_of_the_shifts": "The blank only adds HfO₂ to HfO₂, which should shift nothing, yet its vacuum step lies 0.26 ± 0.05 V from that of the stack with no layer, for an unknown cause. So the zero of these shifts is unsure by about that much, and those from the blank were mostly more negative than the measured ones. This layer's mean shift is negative from the blank and positive from the stack with no layer, so the calculation doesn't show which way it moves a threshold.", "threshold_shift_of_all_cells_V": {"mean": -0.143, "standard_error": 0.059, "cells": 124, "mean_from_the_stack_with_no_layer": 0.131}, "r2SCAN": {"vacuum_step_hafnia_less_silica_eV": -1.557, "slab_gap_eV": 3.544, "highest_filled_state_shares": {"O": 0.94, "Si": 0.0, "Hf": 0.03, "C": 0.0, "Ti": 0.02}, "lowest_empty_state_shares": {"O": 0.2, "Si": 0.01, "Hf": 0.02, "C": 0.0, "Ti": 0.78}, "threshold_shift_V": 0.218, "largest_force_left_eV_per_angstrom": 4.047, "dopants": {"C": {"effective_coordination_number": 2.0, "oxygen_bond_angstrom": 1.18, "share_of_its_oxygens_on_Si": 0.0, "share_of_its_oxygens_on_Hf": 0.0}, "Ti": {"effective_coordination_number": 4.24, "oxygen_bond_angstrom": 1.867, "share_of_its_oxygens_on_Si": 0.33, "share_of_its_oxygens_on_Hf": 0.52}}, "Si_O_Si_bridges": 44, "oxygens_on_one_Si": 8, "O_O_bonds": 0}, "structure_from_the_learned_potentials": {"cell_angstrom": [10.5, 10.5, 30.0], "elements": "O Si O O O O Si O O O Si O O O Si O O Si O Si O Si O O O Si O Si Si O Si Si O O O O Si O O O O O Si O O O O O Si Si Si Si O O O O O O O O Si O O Si Si Si O O Si O Si O Hf O O O Hf Hf Hf O O O Hf Hf O O O Hf Hf O O Hf O O O O Hf O O Hf Hf Hf O O O O O O Hf O Hf O O O O O Hf O Hf Hf O Hf O Hf O O O O O O Hf O Hf O O O O O Hf Hf O O O O O O O C C O Ti O Ti O O O O Ti Ti Ti O Ti O O O O O O", "tags": "101011110110010110111010100010111101110000100001001010100100000101101100222222211122122112121111122112221122211121212121212121212211221212111211111111111111111111111111", "positions_angstrom": [[4.419, 1.402, 13.37], [9.276, 6.598, 9.144], [9.329, 1.485, 13.46], [2.996, 5.014, 5.427], [6.64, 2.146, 11.898], [6.877, 7.912, 11.932], [10.202, 5.471, 12.555], [2.63, 9.876, 13.882], [1.563, 6.036, 7.158], [8.278, 6.303, 10.403], [10.466, 2.565, 13.119], [9.256, 2.443, 7.712], [2.486, 1.594, 9.151], [7.569, 9.779, 13.588], [8.118, 1.306, 7.6], [1.182, 2.358, 14.163], [3.85, 6.148, 12.205], [5.619, 5.34, 8.698], [4.933, 1.291, 10.263], [3.459, 0.645, 10.092], [9.995, 4.116, 13.427], [3.418, 9.474, 7.681], [2.773, 4.827, 14.157], [8.483, 7.932, 8.626], [4.998, 9.524, 12.66], [4.455, 5.193, 6.13], [5.246, 6.572, 5.768], [1.819, 4.564, 6.494], [1.627, 9.306, 15.036], [4.248, 5.209, 7.788], [3.73, 0.013, 12.912], [0.79, 3.75, 10.62], [1.14, 6.192, 12.784], [10.242, 4.946, 11.002], [0.328, 7.123, 9.09], [6.602, 5.476, 12.391], [6.59, 9.418, 12.355], [2.179, 4.266, 11.346], [0.644, 3.569, 8.999], [4.739, 2.2, 7.844], [10.146, 8.079, 6.716], [4.772, 8.794, 7.105], [7.696, 6.564, 11.878], [6.522, 4.073, 8.179], [7.016, 1.912, 6.567], [3.622, 9.763, 9.284], [6.17, 6.789, 8.226], [6.996, 10.258, 11.03], [5.922, 2.996, 7.088], [5.887, 7.631, 6.852], [6.531, 1.202, 10.493], [8.675, 8.676, 7.2], [2.873, 0.323, 11.549], [8.685, 10.321, 7.249], [0.338, 2.456, 11.518], [0.257, 4.085, 6.391], [2.465, 3.141, 7.016], [8.992, 6.482, 12.856], [2.119, 8.528, 7.534], [7.323, 1.287, 9.015], [10.026, 3.853, 7.845], [3.101, 0.407, 6.948], [5.366, 3.873, 5.828], [5.123, 5.209, 11.799], [0.922, 7.451, 7.597], [5.479, 2.581, 13.038], [4.662, 3.748, 12.27], [9.201, 5.213, 8.245], [2.509, 5.302, 12.599], [5.272, 5.289, 10.219], [3.167, 1.871, 7.696], [7.318, 8.254, 6.362], [9.767, 2.373, 23.043], [8.412, 9.377, 24.504], [3.161, 5.873, 24.514], [8.411, 5.872, 24.505], [9.78, 5.872, 23.037], [7.11, 4.12, 24.143], [9.779, 9.374, 23.035], [9.276, 5.887, 20.818], [5.571, 2.414, 17.366], [6.612, 7.122, 19.415], [1.865, 7.622, 24.144], [7.116, 7.623, 24.135], [1.58, 5.892, 20.767], [8.353, 0.637, 22.554], [5.962, 2.375, 24.572], [0.399, 2.392, 19.027], [8.232, 7.76, 20.419], [3.103, 4.115, 22.563], [7.024, 2.376, 20.84], [1.857, 0.625, 24.151], [6.931, 1.161, 18.818], [1.755, 9.38, 20.673], [9.549, 4.095, 18.922], [7.057, 9.464, 20.513], [5.533, 9.031, 19.222], [0.709, 2.373, 24.573], [5.632, 4.12, 22.759], [3.35, 0.866, 17.058], [2.875, 4.135, 20.425], [4.527, 5.873, 23.041], [0.384, 4.12, 22.76], [5.972, 5.878, 24.563], [1.474, 7.571, 18.845], [1.809, 2.339, 20.57], [3.116, 7.625, 22.559], [5.631, 0.627, 22.759], [4.515, 2.374, 23.05], [1.743, 0.601, 18.761], [2.983, 0.587, 20.424], [9.567, 2.362, 20.854], [5.973, 9.371, 24.565], [4.311, 0.338, 18.831], [5.642, 7.624, 22.747], [8.044, 0.656, 15.932], [7.11, 0.626, 24.142], [9.685, 0.6, 18.956], [4.527, 9.375, 23.043], [0.379, 9.391, 19.234], [3.153, 2.376, 24.532], [2.866, 7.548, 20.415], [8.354, 4.114, 22.555], [8.291, 3.995, 20.465], [0.72, 5.876, 24.568], [4.262, 9.3, 20.913], [3.161, 9.376, 24.515], [4.364, 2.308, 20.823], [0.383, 0.627, 22.76], [3.102, 0.637, 22.564], [5.215, 5.74, 18.543], [4.179, 5.86, 20.804], [1.858, 4.12, 24.15], [8.404, 2.375, 24.523], [4.169, 7.579, 18.794], [0.394, 7.624, 22.75], [1.116, 5.024, 16.233], [8.367, 7.625, 22.55], [8.201, 0.695, 20.376], [0.291, 5.873, 19.216], [9.572, 9.409, 20.89], [0.719, 9.37, 24.566], [1.519, 4.246, 18.903], [4.915, 0.268, 16.09], [0.641, 2.354, 16.998], [7.318, 7.286, 15.377], [6.56, 9.39, 17.599], [8.168, 6.769, 15.966], [10.44, 9.798, 10.606], [6.178, 4.963, 16.927], [1.494, 3.249, 15.752], [3.851, 5.573, 16.712], [6.525, 0.572, 16.958], [6.589, 4.369, 19.48], [1.962, 7.723, 15.264], [0.034, 9.611, 14.774], [3.235, 2.757, 16.216], [8.94, 0.052, 14.486], [2.484, 6.01, 15.623], [5.112, 3.755, 16.167], [2.047, 10.082, 16.388], [5.73, 2.642, 19.427], [9.034, 6.268, 16.555], [5.839, 3.201, 14.525], [10.202, 9.298, 11.624], [4.231, 3.968, 18.922], [0.17, 10.291, 9.583], [9.539, 7.744, 18.937]]}, "structure_after_r2SCAN": {"cell_angstrom": [10.5, 10.5, 30.0], "elements": "O Si O O O O Si O O O Si O O O Si O O Si O Si O Si O O O Si O Si Si O Si Si O O O O Si O O O O O Si O O O O O Si Si Si Si O O O O O O O O Si O O Si Si Si O O Si O Si O Hf O O O Hf Hf Hf O O O Hf Hf O O O Hf Hf O O Hf O O O O Hf O O Hf Hf Hf O O O O O O Hf O Hf O O O O O Hf O Hf Hf O Hf O Hf O O O O O O Hf O Hf O O O O O Hf Hf O O O O O O O C C O Ti O Ti O O O O Ti Ti Ti O Ti O O O O O O", "tags": "101011110110010110111010100010111101110000100001001010100100000101101100222222211122122112121111122112221122211121212121212121212211221212111211111111111111111111111111", "positions_angstrom": [[4.67, 1.333, 13.245], [9.276, 6.598, 9.144], [9.794, 1.198, 13.293], [2.996, 5.014, 5.427], [6.839, 2.051, 11.748], [6.969, 7.761, 11.957], [10.325, 5.276, 12.611], [3.032, 10.053, 14.267], [1.563, 6.036, 7.158], [8.38, 6.26, 10.427], [10.846, 2.379, 13.031], [9.256, 2.443, 7.712], [2.486, 1.594, 9.151], [7.737, 9.712, 13.428], [8.118, 1.306, 7.6], [1.685, 2.173, 13.902], [3.984, 6.049, 12.288], [5.619, 5.34, 8.698], [4.935, 1.245, 10.29], [3.448, 0.621, 10.126], [10.292, 3.879, 13.452], [3.418, 9.474, 7.681], [2.871, 4.549, 14.044], [8.483, 7.932, 8.626], [5.088, 9.369, 12.649], [4.455, 5.193, 6.13], [5.246, 6.572, 5.768], [1.819, 4.564, 6.494], [1.934, 8.864, 14.881], [4.248, 5.209, 7.788], [3.928, -0.037, 12.919], [0.9, 3.701, 10.582], [1.235, 6.066, 12.768], [10.287, 4.788, 11.058], [0.328, 7.123, 9.09], [6.728, 5.303, 12.339], [6.677, 9.282, 12.291], [2.311, 4.278, 11.221], [0.644, 3.569, 8.999], [4.739, 2.2, 7.844], [10.146, 8.079, 6.716], [4.772, 8.794, 7.105], [7.808, 6.425, 11.909], [6.522, 4.073, 8.179], [7.016, 1.912, 6.567], [3.622, 9.763, 9.284], [6.17, 6.789, 8.226], [6.946, 10.102, 10.919], [5.922, 2.996, 7.088], [5.887, 7.631, 6.852], [6.546, 1.086, 10.434], [8.675, 8.676, 7.2], [2.946, 0.189, 11.62], [8.685, 10.321, 7.249], [0.623, 2.337, 11.419], [0.257, 4.085, 6.391], [2.465, 3.141, 7.016], [9.088, 6.261, 12.9], [2.119, 8.528, 7.534], [7.323, 1.287, 9.015], [10.026, 3.853, 7.845], [3.101, 0.407, 6.948], [5.366, 3.873, 5.828], [5.228, 5.12, 11.79], [0.922, 7.451, 7.597], [5.725, 2.493, 12.888], [4.811, 3.624, 12.173], [9.201, 5.213, 8.245], [2.61, 5.214, 12.55], [5.287, 5.329, 10.218], [3.167, 1.871, 7.696], [7.318, 8.254, 6.362], [10.86, 1.841, 22.446], [9.505, 8.845, 23.907], [4.254, 5.341, 23.917], [9.504, 5.34, 23.908], [10.872, 5.34, 22.44], [8.203, 3.588, 23.546], [10.872, 8.842, 22.438], [10.359, 5.372, 20.239], [6.666, 1.946, 16.965], [7.732, 6.693, 18.898], [2.958, 7.09, 23.546], [8.209, 7.091, 23.538], [2.7, 5.351, 20.048], [9.446, 0.105, 21.956], [7.055, 1.843, 23.974], [1.36, 1.885, 18.587], [9.413, 7.236, 19.849], [4.196, 3.583, 21.965], [8.16, 1.84, 20.13], [2.95, 0.093, 23.554], [7.52, 0.228, 18.498], [2.805, 8.849, 19.838], [10.536, 3.587, 18.344], [8.158, 8.869, 20.068], [6.637, 8.65, 18.725], [1.802, 1.841, 23.976], [6.725, 3.589, 22.162], [3.846, 0.146, 16.424], [3.894, 3.59, 19.837], [5.62, 5.341, 22.444], [1.476, 3.588, 22.163], [7.064, 5.346, 23.966], [2.603, 6.954, 18.062], [2.859, 1.829, 20.138], [4.209, 7.093, 21.962], [6.724, 0.095, 22.162], [5.608, 1.842, 22.453], [2.723, 0.338, 18.201], [3.997, 0.084, 19.818], [10.625, 1.839, 20.306], [7.066, 8.84, 23.968], [5.066, -0.329, 18.063], [6.735, 7.093, 22.15], [8.776, 0.274, 15.699], [8.203, 0.094, 23.545], [10.632, 0.046, 18.369], [5.62, 8.843, 22.446], [1.416, 8.856, 18.368], [4.246, 1.844, 23.934], [3.875, 7.05, 19.776], [9.447, 3.582, 21.958], [9.354, 3.512, 19.894], [1.813, 5.345, 23.97], [5.306, 8.871, 20.342], [4.254, 8.844, 23.918], [5.426, 1.758, 20.198], [1.476, 0.095, 22.163], [4.195, 0.105, 21.967], [6.34, 5.354, 18.299], [5.282, 5.33, 20.238], [2.951, 3.588, 23.553], [9.496, 1.843, 23.925], [5.256, 7.12, 18.303], [1.487, 7.092, 22.153], [1.711, 4.807, 16.313], [9.46, 7.093, 21.952], [9.216, 0.091, 19.807], [1.354, 5.305, 18.448], [10.676, 8.862, 20.278], [1.812, 8.838, 23.969], [2.542, 3.581, 18.333], [5.572, -0.135, 15.524], [1.224, 1.939, 16.497], [7.072, 6.858, 14.849], [7.31, 8.769, 16.885], [8.154, 6.667, 15.346], [10.299, 9.707, 10.588], [6.963, 4.614, 16.532], [2.227, 2.917, 15.51], [4.495, 4.996, 16.212], [7.118, 0.013, 16.487], [7.602, 3.913, 19.067], [2.608, 7.384, 14.732], [0.435, 9.151, 14.392], [3.876, 2.118, 15.957], [9.356, -0.308, 14.149], [3.052, 5.751, 15.522], [5.773, 3.402, 16.071], [2.156, 9.223, 16.494], [6.745, 2.126, 18.87], [9.232, 6.476, 15.823], [6.25, 3.04, 14.315], [10.02, 9.132, 11.56], [5.254, 3.499, 18.294], [0.081, 10.272, 9.618], [10.644, 7.209, 18.273]]}, "run_times": ["melt and quench of 2 cells with the learned potential PET-MAD, 64 runs (168 atoms): 2,254 to 6,858 s each on 4 vCPUs (AMD EPYC, Intel Xeon).", "r²SCAN relaxation, 124 runs (168 atoms): 97 to 1,110 s each on 16 vCPUs (AMD EPYC, Intel Xeon).", "HSE06 single point, 4 runs (168 atoms): 434 to 783 s each on 16 vCPUs (AMD EPYC, Intel Xeon)."]}